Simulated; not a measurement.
{"material": "ZnS with Ca on 16.7% of the cation sites, stress-free", "wanted": "its permittivity, stiffness and piezoelectric constants", "series": ["Wurtzites with 8 Ca on cation sites, in a cell of 48 formula units, stress-free: the host changes", "ZnS with 8 X on cation sites, in a cell of 48 formula units, stress-free: the element X changes", "ZnS with n Ca on cation sites, in a cell of 48 formula units, stress-free: the number n changes"], "method": "Plane-wave PAW DFT in our DFT code, at 0 K, in a neutral periodic cell of 48 formula units, Zn40Ca8S48, with a smooth cutoff centred at 570 eV (510 in HSE06). Structures were searched with the learned potential PET-MAD, and relaxed on the forces of r²SCAN+rVV10. The cations are in one fixed quasi-random arrangement. The cell's a and c are relaxed, and it keeps its hexagonal shape. Values in r²SCAN, PBEsol, LDA and HSE06 are each relaxed again in that functional, on its own lattice. Gaps are between the last filled and the first empty level on four k-points that include Γ, after a search for lower electronic states. Optical permittivities and Born charges are by perturbation theory, on k-points that our DFT code refines. The ions' harmonic response, the stiffness and the Berry phases are by finite differences on a shifted 2×2×2 k-mesh, and in HSE06 on those four points.", "definitions": "Permittivities are relative and at fixed strain, stiffnesses are at fixed field, and piezoelectric constants are the proper ones. All are those of one domain, with no part from moving walls, hopping defects or a change of phase. Axis 3 is c, from a cation to the anion that it bonds along c, and the tensors are averaged about it. d33f = e33/C33 and e31f = e31 − e33·C13/C33 are a clamped film's, kt² = e33²/(e33² + ε₀·ε33·C33), and the sound speed is the longitudinal one at open circuit. The effective polar frequency is that at which one vibration with all the Born charges' strength would give the ions' part of the permittivity. The shifts are means along axis 3, for a field or a strain along it, and linearity is tested only there. Coordinations are Hoppe's effective ones.", "known_errors": ["Mean errors of r²SCAN+rVV10 against measurements at room temperature, with marks that were set beforehand: undoped wurtzites' stiffness, 5% on 15 values (mark 10%); undoped wurtzites' piezoelectric constants, 17% on 6 values (mark 20%); undoped wurtzites' static permittivity, 8% on 5 values (mark 15%); d33 in wurtzite alloys other than AlScN, 57% on 4 values (mark 30%), which misses; their gain in d33, 37% on 6 changes with doping (mark 50%); wurtzites' optical permittivity, 12% on 11 values (mark 10%) and 37% on 5 changes with doping (mark 50%), which misses.", "Most alloys' measured values are films' or resonators', and laboratories differ by up to about half, so that error may not all be the method's. Strained films, GaN's piezoelectric constants and hosts other than AlN, GaN and ZnO weren't checked against measurements.", "Against denser k-meshes, in three alloys, the semilocal permittivities, stiffnesses and e33 moved by 0.2% at most, and the shears' e by under 2%.", "In 8 polar cells VASP, along our DFT code's patterns of shifts, differed on average by 12.6% in the ions' part of ε33, 1.2% in e33 and 0.3% in C33.", "In 12 nitride alloys, the standard deviation between two or three quasi-random arrangements was 0 to 8% in e33, 1 to 12% in d33f and 0 to 5% in ε33."], "doubts": ["Some of these results are doubtful; see the notes after them."], "phases": {"wurtzite": {"static_permittivity_33": {"r²SCAN+rVV10": 9.58, "r²SCAN": 9.48, "PBEsol": 10.04, "LDA": 10.14, "HSE06": 9.15}, "static_permittivity_11": {"r²SCAN+rVV10": 8.38, "r²SCAN": 8.41, "PBEsol": 8.86, "LDA": 8.8, "HSE06": 8.18}, "optical_permittivity_33": {"r²SCAN+rVV10": 5.23, "r²SCAN": 5.16, "PBEsol": 5.81, "LDA": 5.94, "HSE06": 4.88}, "optical_permittivity_11": {"r²SCAN+rVV10": 5.15, "r²SCAN": 5.08, "PBEsol": 5.7, "LDA": 5.83, "HSE06": 4.81}, "e33_C_per_m2": {"r²SCAN+rVV10": 0.85, "r²SCAN": 0.72, "PBEsol": 0.74, "LDA": 0.9, "HSE06": 0.61}, "e31_C_per_m2": {"r²SCAN+rVV10": -0.29, "r²SCAN": -0.24, "PBEsol": -0.26, "LDA": -0.32, "HSE06": -0.2}, "e15_C_per_m2": {"r²SCAN+rVV10": -0.17, "r²SCAN": -0.15, "PBEsol": -0.16, "LDA": -0.18, "HSE06": -0.13}, "d33_pm_per_V": {"r²SCAN+rVV10": 19.9, "r²SCAN": 14.6, "PBEsol": 16.3, "LDA": 21.8, "HSE06": 11.5}, "d31_pm_per_V": {"r²SCAN+rVV10": -8.2, "r²SCAN": -6.1, "PBEsol": -6.8, "LDA": -9.0, "HSE06": -4.8}, "d15_pm_per_V": {"r²SCAN+rVV10": -8.2, "r²SCAN": -6.8, "PBEsol": -7.6, "LDA": -8.2, "HSE06": -6.0}, "d33f_pm_per_V": {"r²SCAN+rVV10": 10.34, "r²SCAN": 8.03, "PBEsol": 8.76, "LDA": 11.19, "HSE06": 6.68}, "e31f_C_per_m2": {"r²SCAN+rVV10": -0.79, "r²SCAN": -0.62, "PBEsol": -0.67, "LDA": -0.85, "HSE06": -0.51}, "thickness_coupling_kt2_percent": {"r²SCAN+rVV10": 9.4, "r²SCAN": 6.4, "PBEsol": 6.8, "LDA": 10.1, "HSE06": 4.8}, "C33_GPa": {"r²SCAN+rVV10": 83, "r²SCAN": 89, "PBEsol": 85, "LDA": 80, "HSE06": 92}, "C11_GPa": {"r²SCAN+rVV10": 96, "r²SCAN": 99, "PBEsol": 95, "LDA": 96, "HSE06": 98}, "C12_GPa": {"r²SCAN+rVV10": 57, "r²SCAN": 55, "PBEsol": 54, "LDA": 55, "HSE06": 53}, "C13_GPa": {"r²SCAN+rVV10": 48, "r²SCAN": 48, "PBEsol": 47, "LDA": 47, "HSE06": 46}, "C44_GPa": {"r²SCAN+rVV10": 21, "r²SCAN": 22, "PBEsol": 21, "LDA": 21, "HSE06": 22}, "sound_speed_along_c_km_per_s": {"r²SCAN+rVV10": 4.95, "r²SCAN": 5.1, "PBEsol": 4.93, "LDA": 4.79, "HSE06": 5.17}, "gap_eV": {"r²SCAN+rVV10": 2.76, "r²SCAN": 2.78, "PBEsol": 2.19, "LDA": 2.21, "HSE06": 3.36}, "lattice_constants_A": {"r²SCAN+rVV10": [3.918, 6.267], "r²SCAN": [3.933, 6.304], "PBEsol": [3.903, 6.259], "LDA": [3.86, 6.175], "HSE06": [3.954, 6.347]}, "what_explains_them_in_r²SCAN+rVV10": {"c_over_a": 1.599, "mean_u": 0.3812, "least_and_most_buckling_of_a_column_A": [0.39, 0.84], "volume_per_cation_site_A3": 41.66, "density_g_per_cm3": 3.716, "by_element": {"Zn": {"coordination": 4.0, "bond_A": 2.341, "bader_charge_e": 0.97, "born_charge_11_33_e": [1.96, 2.01], "shift_against_S_pm_per_MV_per_cm": 0.3, "shift_against_S_pm_per_percent_of_strain": 0.57}, "Ca": {"coordination": 4.1, "bond_A": 2.669, "bader_charge_e": 1.51, "born_charge_11_33_e": [2.15, 2.36], "shift_against_S_pm_per_MV_per_cm": 1.18, "shift_against_S_pm_per_percent_of_strain": 6.77}, "S": {"coordination": 3.7, "bond_A": 2.364, "bader_charge_e": -1.06, "born_charge_11_33_e": [-1.99, -2.07]}}, "effective_polar_frequency_11_33_per_cm": [266, 239], "ions'_part_of_the_permittivity_33": {"linear": 4.35, "between fields of ±1 MV/cm": 4.35}, "with_the_ions_clamped": {"e33_C_per_m2": -0.61, "C33_GPa": 157}, "ions'_part_of_e33_C_per_m2": {"linear": 1.46, "between strains of ±0.5%": 1.46}}}}, "changes": {"from": "ZnS, stress-free", "the wurtzite phase's static permittivity along c": {"r²SCAN+rVV10": 0.95, "r²SCAN": 0.72, "PBEsol": 0.84, "LDA": 1.15, "HSE06": 0.54, "methods_agree_on_the_sign": "yes"}, "the wurtzite phase's e33, in C/m²": {"r²SCAN+rVV10": 0.64, "r²SCAN": 0.56, "PBEsol": 0.57, "LDA": 0.71, "HSE06": 0.45, "methods_agree_on_the_sign": "yes"}, "the wurtzite phase's d33 with its plane clamped, in pm/V": {"r²SCAN+rVV10": 8.99, "r²SCAN": 6.97, "PBEsol": 7.63, "LDA": 10.02, "HSE06": 5.6, "methods_agree_on_the_sign": "yes"}, "the wurtzite phase's thickness coupling kt², in %": {"r²SCAN+rVV10": 9.0, "r²SCAN": 6.2, "PBEsol": 6.6, "LDA": 9.8, "HSE06": 4.6, "methods_agree_on_the_sign": "yes"}, "the wurtzite phase's C33, in GPa": {"r²SCAN+rVV10": -72, "r²SCAN": -63, "PBEsol": -65, "LDA": -84, "HSE06": -51, "methods_agree_on_the_sign": "yes"}}, "r²SCAN+rVV10_structure_of_the_wurtzite_phase": {"cell_A": [[11.754, 0.0, 0.0], [0.0, 13.573, 0.0], [0.0, 0.0, 12.533]], "fractional_positions": {"Zn": "0.0019 0.0013 0.0017; 0.1629 0.2459 0.9970; 0.9963 0.1643 0.2527; 0.1632 0.4049 0.2490; 0.9913 0.0006 0.5021; 0.1547 0.2503 0.5042; 0.9960 0.1678 0.7507; 0.1645 0.4103 0.7507; 0.0110 0.5036 0.9950; 0.1540 0.7575 0.0036; 0.0027 0.6789 0.2557; 0.1589 0.9318 0.2519; 0.9912 0.5022 0.5099; 0.1595 0.7539 0.4986; 0.9969 0.6675 0.7482; 0.1566 0.9212 0.7527; 0.3265 0.0009 0.0060; 0.4979 0.2549 0.0034; 0.3286 0.1756 0.2451; 0.5172 0.3940 0.2593; 0.5086 0.2417 0.4973; 0.3254 0.1565 0.7553; 0.3303 0.4851 0.0185; 0.4980 0.7500 0.0022; 0.5039 0.9300 0.2557; 0.5037 0.7518 0.5049; 0.4961 0.9194 0.7474; 0.8367 0.2528 0.9989; 0.6713 0.1591 0.2549; 0.6762 0.9981 0.5070; 0.8345 0.2505 0.5050; 0.6715 0.1648 0.7466; 0.8418 0.4183 0.7577; 0.6646 0.4973 0.9980; 0.8408 0.7470 0.9995; 0.8373 0.9201 0.2543; 0.6792 0.5025 0.5159; 0.8342 0.7498 0.5051; 0.6752 0.6749 0.7567; 0.8414 0.9148 0.7495", "Ca": "0.3326 0.0107 0.4831; 0.5026 0.4017 0.7334; 0.3178 0.6637 0.2175; 0.3284 0.4927 0.4616; 0.3270 0.6686 0.7629; 0.6638 0.0023 0.9819; 0.8614 0.4189 0.2437; 0.6636 0.6689 0.2478", "S": "0.9956 0.0062 0.1876; 0.1576 0.2454 0.1837; 0.9949 0.1637 0.4403; 0.1287 0.4049 0.4307; 0.9965 0.0058 0.6884; 0.1637 0.2450 0.6912; 0.9977 0.1656 0.9373; 0.1691 0.4109 0.9395; 0.0414 0.5239 0.1773; 0.1429 0.7767 0.1849; 0.9965 0.6644 0.4414; 0.1436 0.9145 0.4345; 0.0031 0.5004 0.6955; 0.1462 0.7622 0.6843; 0.0026 0.6656 0.9342; 0.1645 0.9201 0.9402; 0.3310 0.0080 0.1976; 0.5055 0.2366 0.1891; 0.3291 0.2012 0.4282; 0.5318 0.4052 0.4470; 0.3251 0.9946 0.6964; 0.4960 0.2132 0.6787; 0.3331 0.1664 0.9430; 0.4947 0.4187 0.9479; 0.3430 0.4662 0.2092; 0.4950 0.7765 0.1823; 0.3321 0.6898 0.4378; 0.5220 0.9125 0.4397; 0.3143 0.4916 0.6758; 0.5158 0.7572 0.6907; 0.3246 0.6574 0.9803; 0.4732 0.9065 0.9318; 0.6719 0.9990 0.1962; 0.8322 0.2340 0.1836; 0.6745 0.1610 0.4421; 0.8328 0.4157 0.4550; 0.6719 0.9971 0.6983; 0.8335 0.2535 0.6923; 0.6661 0.1930 0.9295; 0.8409 0.4209 0.9471; 0.6595 0.4849 0.1819; 0.8479 0.7605 0.1842; 0.6688 0.6642 0.4586; 0.8339 0.9131 0.4420; 0.6869 0.5111 0.7007; 0.8367 0.7525 0.6911; 0.6671 0.6677 0.9461; 0.8538 0.9066 0.9336"}}, "notes_on_the_results": {"doubts": ["The wurtzite phase's softest strain has a modulus of 17 GPa in r²SCAN+rVV10, 20 GPa in r²SCAN, 18 GPa in PBEsol, 16 GPa in LDA and 22 GPa in HSE06, so the constants d that involve it are uncertain.", "The methods disagree widely on the wurtzite phase's d33 with its plane clamped, in pm/V: from 6.68 to 11.19."]}, "run_times": ["one phase's search with PET-MAD, and its r²SCAN+rVV10 relaxations in our DFT code, 2 runs (96 atoms): 143 to 450 s each on 8 vCPUs (Intel Xeon).", "r²SCAN+rVV10 relaxations and responses to fields and strains, for 1 phase, in our DFT code (96 atoms): 156 s on one H100.", "the phases relaxed again in r²SCAN, in our DFT code, with steps from PET-MAD (96 atoms): 165 s on 8 vCPUs (Intel Xeon).", "r²SCAN relaxations and responses to fields and strains, for 1 phase, in our DFT code (96 atoms): 104 s on one H100.", "the phases relaxed again in PBEsol, in our DFT code, with steps from PET-MAD (96 atoms): 95 s on 8 vCPUs (Intel Xeon).", "PBEsol relaxations and responses to fields and strains, for 1 phase, in our DFT code (96 atoms): 93 s on one H100.", "the phases relaxed again in LDA, in our DFT code, with steps from PET-MAD (96 atoms): 108 s on 8 vCPUs (Intel Xeon).", "LDA relaxations and responses to fields and strains, for 1 phase, in our DFT code (96 atoms): 84 s on one H100.", "HSE06 relaxations and responses to fields and strains, for 1 phase, in our DFT code (96 atoms): 369 s on one H100."]}